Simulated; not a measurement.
{"subject": "Segregation of Ag in place of Ru to the Σ5 (310)[001] symmetric tilt boundary of RuAl (CsCl type)", "series": ["Guests in place of Ru at the Σ5 (310)[001] symmetric tilt boundary of RuAl (CsCl type), in which the guest changes", "Ag in place of Ru at the grain boundaries of RuAl (CsCl type), in which the boundary changes"], "method": "Plane-wave PAW r²SCAN, at a cutoff of 450 eV, with no spin–orbit coupling, zero-point energy or entropy. The periodic cell has 156 sites and one guest for every 0.84 nm² of the boundary, 8.9 Å from its images. Its size is fixed, and its second boundary, whose atoms are held, is 12.5 Å away. The learned potential PET-MAD proposed forms at the boundary from 50 starts. r²SCAN relaxed 7 of those forms, mostly the likeliest to be lowest. The perfect crystal, in a cell of 128 sites, was searched likewise. Throughout, the perfect crystal included, the guest replaces one Ru atom. It may prefer another sort of site, which isn't compared here. A guest beside a vacancy wasn't tried, and a large one may lie lower there. Relaxations ran to 0.015 eV/Å, looser than the program's default, on 4 k-points with a Gaussian smearing of 0.25 eV. Each energy is a single point on 26 k-points, at a smearing of 0.15 eV, with a search for lower electronic states, extrapolated to no smearing. In those the program solves a few k-points and interpolates to the rest, which isn't its default, and the search's trials take a coarser mesh. The other cells' meshes are about as dense. The other methods are such single points on r²SCAN's lowest structures, scaled to their own volume of RuAl: PBEsol (360 eV, lengths × 0.9975) and RPBE (360 eV, lengths × 1.0131). Neighbours are an element's atoms up to 1.25 times as far as its nearest. A segregation energy is a form's energy less that of the guest's lowest form in the perfect crystal, so a negative one means that the boundary binds it. Whether the guest would dissolve or precipitate isn't tested.", "known_errors": "In our tests on 6 cases in conducting compounds, twice the area moved the lowest segregation energy by 0.03 eV on average (3% of the mean size, and at most 0.05 eV), and the change in the work of separation by 0.02 eV on average (2% of the mean size, and at most 0.03 eV). Harder searches on other potentials found a form over 0.05 eV lower, in the bulk or at the boundary, in 1 of 20 random cases, and on the faces in 1 of 20. The wider cells were of NiAl, RuAl and TiN, the searches were in those, ZrN and TaN, and neither had a silicide or an antisite.", "lab_check": "Too few measurements could be compared to pass or fail our segregation energies in conducting compounds. Against the only one, a loosely measured free energy in NiAl, r²SCAN bound the guest too strongly, by 438% of the measured size.", "clean_boundary": {"method": "r²SCAN", "crystal": "CsCl type", "sigma": 5, "disorientation_deg": 36.87, "energy_J_m2": 1.424, "excess_volume_A": 0.25, "work_of_separation_J_m2": 3.66, "roomiest_hole_radius_A": 2.05, "roomiest_hole_radius_in_the_bulk_A": 1.67, "repeat_in_coincidence_cells": 1, "found_by": "A search of 759 trials on interatomic potentials, ranked by the learned PET-MAD, varied the grains' slide, the boundary's number of atoms and its repeat, at the crystal's composition. r²SCAN relaxed the lowest candidates, and this is the lowest of those that ended soundly, or the simplest that ties with it."}, "in_the_perfect_crystal": [{"form": "in place of Ru", "r²SCAN": {"site_without_the_guest": {"neighbours": "8 Al at a mean 2.58 Å and 6 Ru at a mean 2.98 Å", "Voronoi_volume_A3": 13.3}, "guest_to_neighbours_A": {"Al": [2.69, 2.69, 2.69, 2.69, 2.69, 2.69, 2.69, 2.69], "Ru": [2.94, 2.94, 2.94, 2.94, 2.94, 2.94]}, "guest_Voronoi_volume_A3": 14.4, "largest_move_of_the_host_A": 0.11, "guest_Bader_charge_e": -1.0, "guest_Hirshfeld_moment_muB": 0.0}, "PBEsol": {"guest_Hirshfeld_moment_muB": 0.0}, "RPBE": {"guest_Hirshfeld_moment_muB": 0.0}}], "at_the_boundary": [{"form": "in place of Ru, 0.3 Å from the plane (the roomiest site)", "such_places_per_nm2": 3.55, "r²SCAN": {"site_without_the_guest": {"neighbours": "3 Al at a mean 2.52 Å and 6 Ru at a mean 2.77 Å", "Voronoi_volume_A3": 15.1}, "guest_to_neighbours_A": {"Al": [2.41, 2.43, 2.73], "Ru": [2.67, 2.68, 3.11, 3.11, 3.16, 3.16, 3.21, 3.22, 3.27, 3.27]}, "guest_Voronoi_volume_A3": 16.8, "largest_move_of_the_host_A": 0.35, "guest_Bader_charge_e": -0.54, "guest_Hirshfeld_moment_muB": 0.0, "segregation_energy_eV": -0.02}, "PBEsol": {"guest_Hirshfeld_moment_muB": 0.0}, "RPBE": {"guest_Hirshfeld_moment_muB": 0.0}}, {"form": "in place of Ru, 3.2 Å from the plane", "such_places_per_nm2": 3.55, "r²SCAN": {"site_without_the_guest": {"neighbours": "8 Al at a mean 2.58 Å and 7 Ru at a mean 3.12 Å", "Voronoi_volume_A3": 13.7}, "guest_to_neighbours_A": {"Al": [2.64, 2.65, 2.66, 2.66, 2.72, 2.72, 2.73, 2.73], "Ru": [2.94, 2.94, 2.98, 3.0, 3.01, 3.41, 3.41]}, "guest_Voronoi_volume_A3": 14.9, "largest_move_of_the_host_A": 0.13, "guest_Bader_charge_e": -0.9, "guest_Hirshfeld_moment_muB": 0.0, "segregation_energy_eV": 0.25}}, {"form": "in place of Ru, 1.2 Å from the plane", "such_places_per_nm2": 3.55, "r²SCAN": {"site_without_the_guest": {"neighbours": "8 Al at a mean 2.61 Å and 7 Ru at a mean 3.18 Å", "Voronoi_volume_A3": 14.3}, "guest_to_neighbours_A": {"Al": [2.64, 2.64, 2.67, 2.67, 2.77, 2.77, 2.78, 2.79], "Ru": [2.94, 2.94, 3.03, 3.09, 3.25, 3.26, 3.66]}, "guest_Voronoi_volume_A3": 15.4, "largest_move_of_the_host_A": 0.16, "guest_Bader_charge_e": -0.88, "guest_Hirshfeld_moment_muB": 0.0, "segregation_energy_eV": 0.4}}, {"form": "in place of Ru, 2.5 Å from the plane", "such_places_per_nm2": 3.55, "r²SCAN": {"site_without_the_guest": {"neighbours": "8 Al at a mean 2.58 Å and 5 Ru at a mean 3.04 Å", "Voronoi_volume_A3": 13.9}, "guest_to_neighbours_A": {"Al": [2.66, 2.66, 2.67, 2.67, 2.68, 2.68, 2.7, 2.7], "Ru": [2.94, 2.94, 2.95, 2.98, 3.08]}, "guest_Voronoi_volume_A3": 14.9, "largest_move_of_the_host_A": 0.14, "guest_Bader_charge_e": -1.06, "guest_Hirshfeld_moment_muB": 0.0, "segregation_energy_eV": 0.44}}, {"form": "in place of Ru, 0.6 Å from the plane", "such_places_per_nm2": 3.55, "r²SCAN": {"site_without_the_guest": {"neighbours": "8 Al at a mean 2.77 Å and 7 Ru at a mean 3.01 Å", "Voronoi_volume_A3": 14.9}, "guest_to_neighbours_A": {"Al": [2.67, 2.67, 2.72, 2.72, 2.73, 2.73, 3.23, 3.23], "Ru": [2.93, 2.93, 2.96, 2.97, 2.97, 3.12, 3.45]}, "guest_Voronoi_volume_A3": 15.9, "largest_move_of_the_host_A": 0.14, "guest_Bader_charge_e": -0.67, "guest_Hirshfeld_moment_muB": 0.0, "segregation_energy_eV": 0.47}}, {"form": "in place of Ru, 1.7 Å from the plane", "such_places_per_nm2": 3.55, "r²SCAN": {"site_without_the_guest": {"neighbours": "6 Al at a mean 2.57 Å and 7 Ru at a mean 2.86 Å", "Voronoi_volume_A3": 13.3}, "guest_to_neighbours_A": {"Al": [2.58, 2.58, 2.61, 2.61, 2.79, 2.79], "Ru": [2.74, 2.74, 2.89, 3.0, 3.0, 3.11, 3.18]}, "guest_Voronoi_volume_A3": 14.9, "largest_move_of_the_host_A": 0.34, "guest_Bader_charge_e": -0.87, "guest_Hirshfeld_moment_muB": 0.0, "segregation_energy_eV": 0.88}}, {"form": "in place of Ru, 2.3 Å from the plane (the tightest site)", "such_places_per_nm2": 3.55, "r²SCAN": {"site_without_the_guest": {"neighbours": "8 Al at a mean 2.52 Å and 6 Ru at a mean 3.07 Å", "Voronoi_volume_A3": 12.7}, "guest_to_neighbours_A": {"Al": [2.56, 2.56, 2.61, 2.61, 2.63, 2.63, 2.73, 2.73], "Ru": [2.86, 2.95, 2.95, 2.99, 3.02, 3.53]}, "guest_Voronoi_volume_A3": 14.0, "largest_move_of_the_host_A": 0.16, "guest_Bader_charge_e": -1.32, "guest_Hirshfeld_moment_muB": 0.0, "segregation_energy_eV": 0.97}}], "lowest_form": {"segregation_energy_eV": {"r²SCAN": -0.02, "PBEsol": -0.02, "RPBE": -0.12}, "agreement": "In RPBE the boundary binds the guest. In r²SCAN and PBEsol the value is within 0.05 eV of zero. They span 0.10 eV, or 83% of the largest."}, "cohesion": {"method": "The cell is parted at the weakest cut that was found for the clean boundary (others may be as weak) by 13 Å of vacuum, with a dipole correction, and relaxed. The change in the work of separation is the guest's energy on the faces less that in its lowest form at the boundary (Rice and Wang's measure), so a positive one strengthens it and a negative one embrittles it. This is ideal brittle parting, with no plasticity, and it matters only as far as the guest gathers there. r²SCAN relaxed 3 of the potential's forms on the faces.", "lab_check": "Too few measurements could be compared to pass or fail our changes to cohesion in conducting compounds. r²SCAN had the right sign for 0 of 2 guests that mechanical tests find to strengthen NiAl's boundaries, or for 2 of 2 with the guest left where the cut finds it. No other compound was checked.", "doubts": ["Some of these results are doubtful; see the notes after them."], "with_the_guest_in_its_lowest_form_on_or_just_under_either_face": {"form": "in place of Ru, 0.3 Å beyond the outermost plane of a face that ends in Ru", "r²SCAN": {"site_without_the_guest": {"neighbours": "6 Ru at a mean 2.68 Å and 2 Al at a mean 2.99 Å"}, "guest_off_that_site_A": 0.38, "guest_to_neighbours_A": {"Ru": [2.76, 2.76, 2.8, 2.8, 3.08, 3.08], "Al": [2.89, 3.51]}, "largest_move_of_the_host_A": 0.12, "guest_Bader_charge_e": -0.14, "guest_Hirshfeld_moment_muB": 0.1, "change_in_work_function_eV": 0.03, "segregation_energy_eV": -1.12}, "PBEsol": {"guest_Hirshfeld_moment_muB": 0.03}, "RPBE": {"guest_Hirshfeld_moment_muB": 0.07}, "change_in_work_of_separation_eV_per_guest": {"r²SCAN": -1.11, "PBEsol": -1.03, "RPBE": -1.08}, "at_this_coverage": {"r²SCAN": {"J_m2": -0.21, "percent_of_the_clean_work": -5.8}}, "agreement": "The methods agree on the sign. In r²SCAN, PBEsol and RPBE it lowers the work of separation of the boundary. They span 0.08 eV, or 7% of the largest."}, "with_the_guest_left_where_that_cut_finds_it": "the same form", "notes_on_the_results": {"doubts": ["In r²SCAN, PBEsol and RPBE, on the faces, the cell without the guest is magnetic, and the guest can change its moments."]}}, "structure": {"about": "The lowest form at the boundary, relaxed in r²SCAN, in Å, from the guest outwards. The boundary is normal to z.", "cell": [[8.949, 0.0, 0.0], [0.0, 9.433, 0.0], [0.0, 0.0, 25.033]], "atoms": "Ag 0.00 0.00 0.00; Al 0.00 -2.14 -1.11; Al 0.00 1.08 -2.17; Ru -1.52 0.57 2.12; Ru 1.52 0.57 2.12; Al 0.00 2.41 1.28; Ru 1.52 -2.53 0.98; Ru -1.52 -2.53 0.98; Ru -3.16 0.02 0.10; Ru 3.16 0.02 0.10; Ru -1.49 2.74 -0.79; Ru 1.49 2.74 -0.79; Al 0.00 -1.31 2.94; Ru -1.48 -0.92 -2.77; Ru 1.49 -0.92 -2.77; Al -2.96 -2.09 -1.08; Al -2.97 1.05 -2.10; Al 2.97 1.05 -2.10; Al 2.97 -2.09 -1.08; Al -2.97 2.40 1.27; Al 2.97 2.40 1.27; Al 0.00 1.64 4.03; Al -2.94 -1.32 2.99; Al 2.95 -1.32 2.99; Ru -1.50 -3.86 -1.94; Ru 1.50 -3.86 -1.94; Ru -1.50 1.93 -3.90; Ru 1.50 1.93 -3.90; Al 0.00 -4.65 -0.13; Al 0.00 3.71 -2.82; Al 0.00 -4.00 2.41; Al 0.00 -0.02 -4.73; Al 0.00 -2.80 -3.81; Ru -1.49 3.50 3.00; Ru 1.50 3.50 3.00; Ru -4.47 0.55 2.21; Ru -4.47 -2.19 1.03; Ru 1.49 -0.27 4.89; Ru -1.49 -0.27 4.89; Ru -4.47 2.68 -0.74; Al -2.95 1.65 4.05; Al 2.96 1.65 4.05; Ru -4.47 -0.90 -2.70; Ru 1.49 -3.07 4.11; Ru -1.49 -3.07 4.11; Al -2.96 -4.66 -0.13; Al 2.96 -4.66 -0.13; Al -2.99 3.71 -2.81; Al 2.99 3.71 -2.81; Al -3.01 -3.98 2.40; Al 3.01 -3.98 2.40; Al -2.99 -2.79 -3.80; Al 2.99 -2.79 -3.80; Al -2.99 -0.03 -4.71; Al 2.99 -0.03 -4.71; Ru -1.50 -1.87 -5.68; Ru 1.50 -1.87 -5.68; Ru -4.47 -3.86 -1.92; Ru -4.47 1.92 -3.87; Al 0.00 -2.09 5.97; Ru -4.47 3.48 2.98; Al 0.00 2.88 -5.75; Ru 1.49 2.58 5.91; Ru -1.49 2.58 5.91; Ru -4.47 -0.27 4.88; Al 0.00 4.43 4.97; Ru -4.47 -3.06 4.11; Al 0.00 0.66 6.78; Ru 1.50 4.71 -4.71; Ru -1.50 4.71 -4.71; Ru 1.49 0.95 -6.62; Ru -1.49 0.95 -6.62; Al -2.98 -2.09 5.97; Al 2.98 -2.09 5.97; Al -2.99 2.88 -5.75; Al 2.99 2.88 -5.75; Al -2.98 4.43 4.97; Al 2.98 4.43 4.97; Al 2.98 0.66 6.77; Al -2.98 0.66 6.77; Ru -4.47 -1.88 -5.67; Al 0.00 -3.80 -6.56; Al 0.00 -0.90 -7.57; Ru -4.47 2.58 5.90; Ru -4.47 4.71 -4.70; Ru 4.47 0.95 -6.62; Ru 1.49 -1.15 7.82; Ru -1.49 -1.15 7.82; Ru 1.49 -4.01 6.86; Ru -1.49 -4.01 6.86; Al 2.98 -3.80 -6.56; Al -2.99 -3.80 -6.56; Al 2.98 -0.90 -7.57; Al -2.99 -0.90 -7.57; Al 0.00 3.58 7.81; Ru 1.49 3.79 -7.63; Ru -1.49 3.79 -7.63; Al 0.00 1.88 -8.49; Ru 1.49 1.65 8.65; Ru -1.49 1.65 8.65; Ru 1.49 -2.83 -8.42; Ru -1.49 -2.83 -8.42; Ru 4.47 -1.15 7.82; Al 2.98 3.58 7.81; Al -2.99 3.58 7.81; Ru 4.47 -4.01 6.85; Al 2.98 1.88 -8.49; Al -2.98 1.88 -8.49; Al 0.00 -3.07 8.72; Ru 4.47 3.79 -7.63; Ru 1.49 0.02 -9.56; Ru -1.49 0.02 -9.56; Al 2.98 -3.07 8.72; Al -2.98 -3.07 8.72; Al 0.00 -0.12 9.71; Ru 4.47 1.65 8.65; Ru 4.47 -2.83 -8.42; Al 2.98 -0.13 9.71; Al -2.98 -0.12 9.71; Al 0.00 -1.96 -10.15; Al 0.00 -4.62 -9.48; Ru 4.47 0.02 -9.57; Al 0.00 2.54 10.42; Al 2.98 -1.96 -10.15; Al -2.98 -1.96 -10.15; Ru -1.49 4.50 9.77; Ru 1.49 4.49 9.77; Ru 1.49 -1.99 10.59; Ru -1.49 -1.99 10.59; Ru 1.49 2.98 -10.42; Ru -1.49 2.98 -10.42; Al 2.98 -4.62 -9.48; Al -2.98 -4.62 -9.48; Al 2.98 2.54 10.42; Al -2.98 2.54 10.42; Al 0.00 1.16 -11.25; Ru 4.47 4.50 9.77; Ru 4.47 -1.99 10.59; Al 2.98 1.16 -11.25; Al -2.98 1.16 -11.25; Ru 4.47 2.98 -10.42; Ru 1.49 0.88 11.76; Ru -1.49 0.88 11.76; Al 0.00 -3.74 11.42; Ru 1.49 -3.69 -11.50; Ru -1.49 -3.69 -11.50; Al 2.98 -3.74 11.42; Al -2.98 -3.74 11.42; Al 0.00 -1.15 12.36; Ru 4.47 0.88 11.76; Al 2.98 -1.15 12.36; Al -2.98 -1.15 12.36; Ru 4.47 -3.69 -11.50; Ru 0.00 3.60 -12.41; Ru 2.98 3.60 -12.41; Ru -2.98 3.60 -12.41"}, "run_times": ["relaxations with the learned potential PET-MAD, which propose the guest's sites, 3 runs (128 to 156 atoms): 43 to 207 s each on 16 vCPUs (AMD EPYC, Intel Xeon).", "r²SCAN relaxation, 11 runs (128 to 156 atoms): 93 to 422 s each on 8 vCPUs (AMD EPYC).", "r²SCAN single point, with a search for lower electronic states, in the DFT code, 8 runs (128 to 156 atoms): 162 to 1,557 s each on 16 vCPUs (AMD EPYC, Intel Xeon).", "r²SCAN single point, with a search for lower electronic states, in the DFT code, 4 runs (128 to 156 atoms): 36 to 248 s each on one H200.", "PBEsol stresses of the perfect crystal, for its lattice, in the DFT code (2 atoms): 5 s on 16 vCPUs (AMD EPYC).", "PBEsol single point, with a search for lower electronic states, in the DFT code (128 atoms): 18 s on one H100.", "PBEsol single point, with a search for lower electronic states, in the DFT code, 5 runs (128 to 156 atoms): 17 to 104 s each on one H200.", "RPBE stresses of the perfect crystal, for its lattice, in the DFT code (2 atoms): 5 s on 16 vCPUs (AMD EPYC).", "RPBE single point, with a search for lower electronic states, in the DFT code, 4 runs (128 to 156 atoms): 18 to 67 s each on one H200.", "RPBE single point, with a search for lower electronic states, in the DFT code, 2 runs (128 to 156 atoms): 20 to 21 s each on one H100.", "r²SCAN relaxation, in which at least one calculation stopped for want of memory: 240 s on 8 vCPUs (AMD EPYC).", "r²SCAN relaxation (156 atoms): 448 s on 16 vCPUs (AMD EPYC).", "r²SCAN relaxation, 5 runs (156 atoms): 24 to 43 s each on one H200.", "r²SCAN single point, with a search for lower electronic states, in the DFT code (156 atoms): 3,758 s on 32 vCPUs (AMD EPYC)."]}